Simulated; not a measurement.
{"formula": "Tl3PbPu2Te6", "space_group": "C2/m", "property": "band gap", "method": {"name": "HSE06, without phonons or spin–orbit coupling", "program": "dft", "known_error": "In our tests HSE06 left no gap in two magnets that are measured to have one of about 1 eV or more."}, "notes": ["The calculation keeps the crystal's symmetry, so it could miss a gap that needs orbitals or charges to order, or atoms to pair.", "The remaining notes are on the crystal's structure and ground state.", "A partly filled 5f shell has several states in r²SCAN, and a calculation can end in one that is up to 0.1 eV per atom above the lowest, with another gap and another ranking of the magnetic orders. In our tests, r²SCAN's volumes for metals with moments on plutonium ran from 6% too small to 10% too large.", "The ground state's moments on plutonium are the spins alone, without the orbital moments that spin–orbit coupling brings. The real moments on plutonium, and their order, may be quite different, and in many such metals they vanish.", "DFT can miss strong correlation in the 5f bands of plutonium, so the real states at the Fermi level may be quite different.", "r²SCAN+rVV10 can give a metal moments that are too large, or that the real one lacks, and can choose the wrong order."], "values": {"band_gap_eV": 0.0}, "structure": {"cell": {"a": 7.916, "b": 13.467, "c": 8.331, "beta": 107.81}, "sites": [["Tl", "2a", 0, 0, 0], ["Tl", "4g", 0, 0.3386, 0], ["Pb", "2d", 0, 0.5, 0.5], ["Pu", "4h", 0, 0.1677, 0.5], ["Te", "4i", 0.225, 0, 0.7178], ["Te", "8j", 0.2493, 0.3256, 0.7234]], "relaxed_in": "r²SCAN+rVV10", "starting_structure": "a calculated one from the Alexandria database"}, "ground_state": {"method": "r²SCAN+rVV10", "program": "dft", "energy_above_hull_meV_per_atom": 11, "band_gap_eV": 0.0, "band_gap_with_spin_orbit_eV": 0.0, "magnetic_order": "antiferromagnetic"}, "notes_on_the_results": {"notes": ["The remaining notes are on the crystal's structure and ground state.", "Spin–orbit coupling takes the ground state's density of states at the Fermi level from 0.35 to 0.43 per eV per atom."]}, "run_times": {"this_property": ["HSE06 single point with band energies (24 atoms, 12 k-points, bands at 8 k-points, spin-polarised): 39 min on 32 vCPUs (Intel Xeon).", "PBEsol+U single point, 3 runs (24 atoms, 4 k-points, spin-polarised): 16 to 86 s each on 4 vCPUs, summing to 2.7 min.", "PBEsol+U search for the lowest filling of the orbitals (24 atoms, 4 k-points, spin-polarised, light settings): 81 s on 16 vCPUs (Intel Xeon).", "HSE06 single point with band energies, with its SCF unconverged, 2 runs (24 atoms, 12 k-points, bands at 8 k-points, spin-polarised): 4.5 to 14 min each on 32 vCPUs.", "Together these used 31 vCPU-hours."]}}